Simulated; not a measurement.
{"molecule": "MoCl(CO)3", "what": "How tricarbonylchloromolybdenum ionises, takes up an electron and breaks into ions, in the gas", "formula": "C3ClMoO3", "ligands": {"CO": "carbonyl"}, "about": "Each species is calculated as one molecule in vacuum, in its lowest form found. Molecules are chosen to fill series, and some have never been made.", "series": ["The ions of MCl(CO)3, in the gas", "The ions of Mo(CO)3X, in the gas", "The ions of MoClₙ(CO)3, in the gas", "The ions of MoCl(CO)ₙ, in the gas", "Ions by the loss of Cl from MCl(CO)3, in the gas", "Ions by the loss of X from Mo(CO)3X, in the gas", "Ions by the loss of Cl from MoCl(CO)ₙ, in the gas", "Ions by the loss of CO from MCl(CO)3, in the gas", "Ions by the loss of CO from Mo(CO)3X, in the gas", "Ions by the loss of CO from MoClₙ(CO)3, in the gas", "Ions by the loss of CO from MoCl(CO)ₙ, in the gas"], "method": {"program": "PySCF 2.15.1, with density fitting. Our own code converges most of its orbitals, by direct minimisation, moves the atoms, and does some of its sums in a faster order.", "structures": "Relaxed in ωB97X-D3(BJ) and def2-TZVP (def2-SVP on C and H past 12 atoms), with core potentials beyond Kr, and with diffuse s and p functions for an anion. Differences of its forces gave the harmonic vibrations. Hirshfeld's charges and spins rest on spherical, spin-restricted Hartree–Fock atoms in their ground configurations, with fractional fillings.", "search": "A neutral's shapes, conformers and spins were searched with the learned potential OrbMol-v2, and then with DFT. Each ion was relaxed in its likely spins, first in def2-SVP, from the neutral's structure, from forms that the potential proposed and, with up to 8 atoms, from stretched and bent ones. It's the lowest form that any start reached, even if its bonds changed. Other isomers weren't searched for, and may lie lower.", "energies": "Differences of single points on those structures, with all electrons and scalar relativity (X2C), in x2c-TZVPPall with diffuse s, p and d functions (on H, x2c-TZVPall with a diffuse s). Each electronic state is the lowest found in ωB97X-D3(BJ), and the other methods start from it. Open shells are unrestricted, and so is a singlet where that was found to lower it. The main method is ωB97M-V, whose VV10 term is added after convergence, and B2GP-PLYP is a double hybrid. Each species has the spin that is lowest in ωB97M-V, unless all three other functionals put another lower. PBE0, and r²SCAN more so, tend to spread a hole or an extra electron too widely, which makes such ions too stable. An anion counts only if it holds its electron, in ωB97M-V and at its own structure, since the energy of one that doesn't depends on the basis.", "CCSD(T)": "On BHandHLYP's determinant of the same state, in x2c-QZVPPall with diffuse s to f functions (on H, x2c-TZVPPall with diffuse s and p). The empty orbitals are cut to the natural ones with fillings over about 10⁻⁴, and MP2 adds the rest. The valence is correlated, with the outer core of groups 1 to 12 and the filled d shell of groups 13 and 14. It isn't extrapolated to a complete basis.", "shared_terms": "Every method's value includes the same spin–orbit shift, from two-component X2C with Boettger's screening, in a split-valence basis, with 30% exact and 70% non-collinear Slater exchange, whose spin part is scaled where a transition metal's spin would otherwise change. In tests that scaling itself lowered a state by up to 0.14 eV (2% of an ionisation energy), and which states had it isn't recorded. The shift can also miss much of a degenerate level's lowering, which matters most in small radicals of heavy metals. Adiabatic values and thresholds are for 0 K, with the same unscaled zero-point energies. Vertical ones have none. An affinity is positive where the anion lies below the neutral.", "neutrals_whose_search_was_refined_in_PBE0-D3(BJ)_in_dft": ["Mo(CO)3", "CO"]}, "checks_against_measurements": ["On 24 measured vertical ionisation energies of transition metals' compounds (d⁰ and d¹⁰ halides and oxides, metallocenes and two carbonyls), ωB97M-V is off by a mean of 0.22 eV (2.3%), which passes the limit of 5% that was set beforehand, as do its trends. It had no case like this one, so this counts as unchecked.", "On 23 measured adiabatic ionisation energies of transition metals' compounds (small oxides, carbonyls, Cp compounds and three monofluorides), ωB97M-V is off by a mean of 0.22 eV (2.9%), which passes the limit of 5% that was set beforehand, as do its trends. It had no case like this one, so this counts as unchecked.", "On 36 measured adiabatic electron affinities of transition metals' compounds (mostly oxides and carbonyls, with only two halides), ωB97M-V is off by a mean of 0.20 eV (9.8%), which passes the limit of 12% that was set beforehand, as do its trends. It had no case like this one, so this counts as unchecked.", "On 14 measured vertical detachment energies (two thirds of them of metal halides' closed-shell anions), ωB97M-V is off by a mean of 0.13 eV (2.7%), but that is too few to judge. It gave no value for 1 more. Its mean signed error is -2.0%, and its largest is 0.22 eV. Its differences between related molecules are 17% off, and 5 of the 5 that are clearly not zero have the right sign. The other methods' mean errors are PBE0-D3(BJ) 11.1% on 14, r²SCAN-D4 15.0% on 14, B2GP-PLYP-D3(BJ) 5.4% on 14, CCSD(T) 1.2% on 14.", "On 16 measured thresholds of dissociative ionisation (of halomethanes, three hydrides and three carbonyls), ωB97M-V is off by a mean of 0.25 eV (2.1%), which passes the limit of 3% that was set beforehand, as do its trends. It had no case like this one, so this counts as unchecked.", "Vertical affinities and the other thresholds have no check of their own."], "check_of_the_search": "120 of these molecules, of up to 25 atoms, were drawn at random and calculated again from other starts, with twice the search. Of 63 main-group ones, 59 kept their ionisation energies and adiabatic affinity within 0.05 eV (about 0.5% of an ionisation energy), and in 1 a value changed by over 0.2 eV or only one search found the ion. Of 57 with a transition metal, 54 kept their ionisation energies and adiabatic affinity within 0.05 eV (about 0.5% of an ionisation energy), and in none a value changed by over 0.2 eV or only one search found the ion.", "check_in_a_second_code": "Psi4 1.11 repeated ωB97M-V's single points for 56 small molecules drawn at random, from its own first guess and with no search for the electronic state. Of 99 adiabatic ionisation energies and affinities, 88 agree within 0.02 eV (about 0.2% of an ionisation energy, or 1% of an affinity), and 9 differ by over 0.1 eV. In 8 of those Psi4's total energies are the higher, as they would be if it stopped in a higher state. The median difference is 0.3 meV. ", "doubts": ["Some of these results are doubtful; see the notes after them."], "ionisation": {"vertical_ionisation_energy": {"eV": {"ωB97M-V": 8.68, "PBE0-D3(BJ)": 8.78, "r²SCAN-D4": 8.76, "B2GP-PLYP-D3(BJ)": 8.89, "CCSD(T)": 8.79}, "agreement": "They agree on its sign, and span 0.21 eV (2% of ωB97M-V's).", "of_which_eV": {"spin–orbit": 0.0}}, "adiabatic_ionisation_energy": {"eV": {"ωB97M-V": 8.14, "PBE0-D3(BJ)": 8.42, "r²SCAN-D4": 8.52, "B2GP-PLYP-D3(BJ)": 8.51, "CCSD(T)": 8.37}, "agreement": "They agree on its sign, and span 0.38 eV (5% of ωB97M-V's).", "of_which_eV": {"zero-point": -0.02, "spin–orbit": 0.0}}, "the_ion's_relaxation_from_the_neutral's_structure_in_ωB97M-V_eV": -0.53, "the_orbital_that_is_emptied_in_ωB97M-V": {"percent_on": {"Mo 4d": 48, "O 2p": 20, "C 2p": 14, "Cl 3p": 10, "Mo 5s": 5}, "rms_radius_Å": 1.9, "without_that_electron_it_is_a": "triplet"}}, "attachment": {"vertical_electron_affinity": {"eV": {"ωB97M-V": 2.87, "PBE0-D3(BJ)": 3.03, "r²SCAN-D4": 3.06, "B2GP-PLYP-D3(BJ)": 3.27, "CCSD(T)": 3.14}, "agreement": "They agree on its sign, and span 0.40 eV (14% of ωB97M-V's).", "of_which_eV": {"spin–orbit": 0.0}}, "adiabatic_electron_affinity": {"eV": {"ωB97M-V": 3.22, "PBE0-D3(BJ)": 3.45, "r²SCAN-D4": 3.51, "B2GP-PLYP-D3(BJ)": 3.69, "CCSD(T)": 3.57}, "agreement": "They agree on its sign, and span 0.47 eV (15% of ωB97M-V's).", "of_which_eV": {"zero-point": -0.01, "spin–orbit": 0.0}}, "anion's_vertical_detachment_energy": {"eV": {"ωB97M-V": 3.63, "PBE0-D3(BJ)": 3.78, "r²SCAN-D4": 3.77, "B2GP-PLYP-D3(BJ)": 4.01, "CCSD(T)": 3.89}, "agreement": "They agree on its sign, and span 0.38 eV (10% of ωB97M-V's).", "of_which_eV": {"spin–orbit": -0.02}}, "the_ion's_relaxation_from_the_neutral's_structure_in_ωB97M-V_eV": -0.37, "the_extra_electron's_orbital_in_the_relaxed_anion_in_ωB97M-V": {"percent_on": {"Mo 4d": 64, "O 2p": 20, "C 2p": 12}, "rms_radius_Å": 1.8, "without_that_electron_it_is_a": "doublet"}}, "breaking": {"a_threshold_is": "The least energy that an electron has to bring, for two parts at rest in their lowest forms. An ion can appear later than that, since no barrier or rate of breaking is calculated, and attachment happens only at the molecule's resonances, which aren't calculated either. A negative threshold means that the step gives out energy. To break a bond into neutrals or an ion pair, an electron usually has to excite the molecule first, which can take several eV more than the energy given. Only the breaks that are listed were calculated, and another, such as one within a ligand or the loss of H2 or HX, may need less.", "breaks": [{"parts": [{"species": "Mo(CO)3", "name": "tricarbonylmolybdenum", "spins": {"Mo(CO)3": "singlet", "Mo(CO)3⁺": "doublet", "Mo(CO)3⁻": "doublet"}, "in_ωB97M-V_eV": {"adiabatic ionisation energy": 7.71, "adiabatic electron affinity": 1.08}}, {"species": "Cl", "name": "chlorine atom", "spins": {"Cl": "doublet", "Cl⁺": "triplet", "Cl⁻": "singlet"}, "in_ωB97M-V_eV": {"adiabatic ionisation energy": 12.99, "adiabatic electron affinity": 3.59}}], "thresholds": [{"bond dissociation energy at 0 K": "MoCl(CO)3 → Mo(CO)3 + Cl", "eV": {"ωB97M-V": 3.78, "PBE0-D3(BJ)": 3.61, "r²SCAN-D4": 3.66, "B2GP-PLYP-D3(BJ)": 3.52, "CCSD(T)": 3.59}, "agreement": "They agree on its sign, and span 0.26 eV (7% of ωB97M-V's).", "of_which_eV": {"zero-point": -0.01, "spin–orbit": -0.03}}, {"dissociative ionisation": "e⁻ + MoCl(CO)3 → Mo(CO)3⁺ + Cl + 2 e⁻", "eV": {"ωB97M-V": 11.49, "PBE0-D3(BJ)": 11.68, "r²SCAN-D4": 11.87, "B2GP-PLYP-D3(BJ)": 11.77, "CCSD(T)": 11.67}, "agreement": "They agree on its sign, and span 0.38 eV (3% of ωB97M-V's).", "of_which_eV": {"zero-point": -0.03, "spin–orbit": -0.04}, "dissociation_energy_of_MoCl(CO)3⁺_into_these_in_ωB97M-V_eV": 3.35}, {"dissociative ionisation": "e⁻ + MoCl(CO)3 → Mo(CO)3 + Cl⁺ + 2 e⁻", "eV": {"ωB97M-V": 16.76, "PBE0-D3(BJ)": 16.58, "r²SCAN-D4": 16.69, "B2GP-PLYP-D3(BJ)": 16.4, "CCSD(T)": 16.49}, "agreement": "They agree on its sign, and span 0.36 eV (2% of ωB97M-V's).", "of_which_eV": {"zero-point": -0.01, "spin–orbit": -0.01}, "dissociation_energy_of_MoCl(CO)3⁺_into_these_in_ωB97M-V_eV": 8.62}, {"dissociative attachment": "e⁻ + MoCl(CO)3 → Mo(CO)3⁻ + Cl", "eV": {"ωB97M-V": 2.7, "PBE0-D3(BJ)": 2.33, "r²SCAN-D4": 2.31, "B2GP-PLYP-D3(BJ)": 2.19, "CCSD(T)": 2.23}, "agreement": "They agree on its sign, and span 0.51 eV (19% of ωB97M-V's).", "of_which_eV": {"zero-point": -0.02, "spin–orbit": -0.04}, "dissociation_energy_of_MoCl(CO)3⁻_into_these_in_ωB97M-V_eV": 5.92}, {"dissociative attachment": "e⁻ + MoCl(CO)3 → Mo(CO)3 + Cl⁻", "eV": {"ωB97M-V": 0.19, "PBE0-D3(BJ)": 0.09, "r²SCAN-D4": 0.09, "B2GP-PLYP-D3(BJ)": 0.01, "CCSD(T)": 0.07}, "agreement": "They leave its sign open, as one is within 0.05 eV of zero, and span 0.18 eV (95% of ωB97M-V's).", "of_which_eV": {"zero-point": -0.01, "spin–orbit": 0.01}, "dissociation_energy_of_MoCl(CO)3⁻_into_these_in_ωB97M-V_eV": 3.41}, {"ion pair": "e⁻ + MoCl(CO)3 → Mo(CO)3⁺ + Cl⁻ + e⁻", "eV": {"ωB97M-V": 7.9, "PBE0-D3(BJ)": 8.16, "r²SCAN-D4": 8.3, "B2GP-PLYP-D3(BJ)": 8.26, "CCSD(T)": 8.15}, "agreement": "They agree on its sign, and span 0.40 eV (5% of ωB97M-V's).", "of_which_eV": {"zero-point": -0.03, "spin–orbit": 0.0}}]}, {"parts": [{"species": "MoCl(CO)2", "name": "dicarbonylchloromolybdenum", "spins": {"MoCl(CO)2": "quartet", "MoCl(CO)2⁺": "triplet", "MoCl(CO)2⁻": "triplet"}, "in_ωB97M-V_eV": {"adiabatic ionisation energy": 7.79, "adiabatic electron affinity": 2.27}}, {"species": "CO", "name": "carbon monoxide", "spins": {"CO": "singlet", "CO⁺": "doublet"}, "in_ωB97M-V_eV": {"adiabatic ionisation energy": 14.21}, "notes": ["No form of CO⁻ was found that holds its electron and lies less than 1 eV above CO, in ωB97X-D3(BJ) and without zero-point energy."]}], "thresholds": [{"bond dissociation energy at 0 K": "MoCl(CO)3 → MoCl(CO)2 + CO", "eV": {"ωB97M-V": 1.68, "PBE0-D3(BJ)": 2.0, "r²SCAN-D4": 2.15, "B2GP-PLYP-D3(BJ)": 2.12, "CCSD(T)": 1.85}, "agreement": "They agree on its sign, and span 0.47 eV (28% of ωB97M-V's).", "of_which_eV": {"zero-point": -0.11, "spin–orbit": 0.0}}, {"dissociative ionisation": "e⁻ + MoCl(CO)3 → MoCl(CO)2⁺ + CO + 2 e⁻", "eV": {"ωB97M-V": 9.47, "PBE0-D3(BJ)": 9.91, "r²SCAN-D4": 10.06, "B2GP-PLYP-D3(BJ)": 9.99, "CCSD(T)": 9.77}, "agreement": "They agree on its sign, and span 0.59 eV (6% of ωB97M-V's).", "of_which_eV": {"zero-point": -0.09, "spin–orbit": 0.0}, "dissociation_energy_of_MoCl(CO)3⁺_into_these_in_ωB97M-V_eV": 1.33}, {"dissociative ionisation": "e⁻ + MoCl(CO)3 → MoCl(CO)2 + CO⁺ + 2 e⁻", "eV": {"ωB97M-V": 15.89, "PBE0-D3(BJ)": 15.97, "r²SCAN-D4": 15.98, "B2GP-PLYP-D3(BJ)": 16.14, "CCSD(T)": 15.85}, "agreement": "They agree on its sign, and span 0.29 eV (2% of ωB97M-V's).", "of_which_eV": {"zero-point": -0.1, "spin–orbit": 0.0}, "dissociation_energy_of_MoCl(CO)3⁺_into_these_in_ωB97M-V_eV": 7.75}, {"dissociative attachment": "e⁻ + MoCl(CO)3 → MoCl(CO)2⁻ + CO", "eV": {"ωB97M-V": -0.6, "PBE0-D3(BJ)": -0.45, "r²SCAN-D4": -0.39, "B2GP-PLYP-D3(BJ)": -0.58, "CCSD(T)": -0.72}, "agreement": "They agree on its sign, and span 0.33 eV (55% of ωB97M-V's).", "of_which_eV": {"zero-point": -0.1, "spin–orbit": 0.0}, "dissociation_energy_of_MoCl(CO)3⁻_into_these_in_ωB97M-V_eV": 2.62}, {"ion pair": "e⁻ + MoCl(CO)3 → MoCl(CO)2⁻ + CO⁺ + e⁻", "eV": {"ωB97M-V": 13.62, "PBE0-D3(BJ)": 13.52, "r²SCAN-D4": 13.44, "B2GP-PLYP-D3(BJ)": 13.45, "CCSD(T)": 13.27}, "agreement": "They agree on its sign, and span 0.35 eV (3% of ωB97M-V's).", "of_which_eV": {"zero-point": -0.1, "spin–orbit": 0.0}}]}], "notes": ["In ωB97M-V the lowest dissociative ionisation here is e⁻ + MoCl(CO)3 → MoCl(CO)2⁺ + CO + 2 e⁻, at 9.47 eV. It's the lowest in the other methods too.", "In ωB97M-V the lowest dissociative attachment here is e⁻ + MoCl(CO)3 → MoCl(CO)2⁻ + CO, at -0.60 eV. It's the lowest in the other methods too."]}, "structures": [{"species": "MoCl(CO)3", "spin": "doublet", "⟨S²⟩_in_ωB97M-V": 0.76, "spins_relaxed": ["doublet", "quartet", "sextet"], "starts_relaxed": {"by the learned potential": 42, "by DFT": 16}, "in_ωB97X-D3(BJ)": {"parts": [{"part": "Mo", "count": 1, "Hirshfeld_charge_e": 0.45, "Hirshfeld_spin": 0.67}, {"part": "Cl", "count": 1, "distances_Å": {"Mo–Cl": 2.299}, "Hirshfeld_charge_e": -0.26, "Hirshfeld_spin": 0.04}, {"part": "CO", "count": 2, "distances_Å": {"Mo–C": 1.986}, "Hirshfeld_charge_e": -0.05, "Hirshfeld_spin": 0.14}, {"part": "CO", "count": 1, "distances_Å": {"Mo–C": 1.929}, "Hirshfeld_charge_e": -0.1, "Hirshfeld_spin": 0.01}], "angles_degrees": {"C–Mo–C": [81, 82, 90], "C–Mo–Cl": [111, 134, 135]}, "zero_point_energy_eV": 0.704, "harmonic_wavenumbers_cm⁻¹": "29 61 74 89 101 368 370 423 435 448 454 490 507 601 632 2046 2072 2153", "atoms_Å": "Mo 0.000 0.000 0.000; Cl -0.671 1.938 -1.037; C -0.108 -0.700 1.855; O -0.140 -1.064 2.936; C 1.877 0.074 0.440; O 2.991 0.109 0.703; C 0.526 -1.800 -0.648; O 0.868 -2.814 -1.044"}}, {"species": "MoCl(CO)3⁺", "spin": "triplet", "⟨S²⟩_in_ωB97M-V": 2.01, "spins_relaxed": ["singlet", "triplet", "quintet"], "electronic_energies_of_other_low_spins_over_this_one_eV": {"singlet": {"ωB97M-V": 0.22, "PBE0-D3(BJ)": 0.24, "r²SCAN-D4": 0.19, "B2GP-PLYP-D3(BJ)": 0.15}, "quintet": {"ωB97M-V": 0.28, "PBE0-D3(BJ)": 0.45, "r²SCAN-D4": 0.62, "B2GP-PLYP-D3(BJ)": 0.46}}, "starts_relaxed": {"by the learned potential": 60, "by DFT": 25}, "in_ωB97X-D3(BJ)": {"parts": [{"part": "Mo", "count": 1, "Hirshfeld_charge_e": 0.65, "Hirshfeld_spin": 1.37}, {"part": "Cl", "count": 1, "distances_Å": {"Mo–Cl": 2.214}, "Hirshfeld_charge_e": -0.07, "Hirshfeld_spin": 0.2}, {"part": "CO", "count": 2, "distances_Å": {"Mo–C": 2.01}, "Hirshfeld_charge_e": 0.12, "Hirshfeld_spin": 0.11}, {"part": "CO", "count": 1, "distances_Å": {"Mo–C": 2.203}, "Hirshfeld_charge_e": 0.19, "Hirshfeld_spin": 0.2}], "angles_degrees": {"C–Mo–C": [89, 92], "C–Mo–Cl": [102, 160]}, "zero_point_energy_eV": 0.685, "harmonic_wavenumbers_cm⁻¹": "50 52 71 76 97 294 320 324 378 388 406 416 418 475 577 2197 2232 2287", "atoms_Å": "Mo 0.000 0.000 0.000; Cl -0.836 2.047 -0.108; C -0.396 -0.498 1.907; O -0.616 -0.733 2.986; C 1.903 0.369 0.535; O 2.954 0.613 0.855; C 0.461 -2.085 -0.543; O 0.691 -3.143 -0.823"}}, {"species": "MoCl(CO)3⁻", "spin": "singlet", "spins_relaxed": ["singlet", "triplet"], "starts_relaxed": {"by the learned potential": 28, "by DFT": 9}, "in_ωB97X-D3(BJ)": {"parts": [{"part": "Mo", "count": 1, "Hirshfeld_charge_e": 0.27}, {"part": "Cl", "count": 1, "distances_Å": {"Mo–Cl": 2.401}, "Hirshfeld_charge_e": -0.4}, {"part": "CO", "count": 3, "distances_Å": {"Mo–C": 1.902}, "Hirshfeld_charge_e": -0.29}], "angles_degrees": {"C–Mo–C": [84], "C–Mo–Cl": [130]}, "zero_point_energy_eV": 0.719, "harmonic_wavenumbers_cm⁻¹": "66 68 92 94 104 309 444 464 464 535 536 543 670 670 710 1899 1900 2023", "atoms_Å": "Mo 0.000 0.000 0.000; Cl -1.169 1.740 -1.172; C -0.033 -0.454 1.847; O -0.047 -0.740 2.978; C 1.871 -0.298 0.176; O 3.017 -0.485 0.288; C -0.066 -1.885 -0.248; O -0.100 -3.042 -0.394"}}], "notes_on_the_results": {"doubts": ["ωB97M-V is 0.47 eV from CCSD(T) for e⁻ + MoCl(CO)3 → Mo(CO)3⁻ + Cl, so the main value is unsure.", "The methods disagree on the spin of MoCl(CO)2: the doublet is lower in B2GP-PLYP-D3(BJ), by up to 0.02 eV. The relaxed MoCl(CO)2 is taken as the quartet in every method.", "The quintet of MoCl(CO)2⁺ lies too close to its triplet to be sure of its spin."]}, "run_times": ["search over shapes, conformers and spins, with the learned potential OrbMol-v2, 2 runs (6 to 8 atoms): 24 to 29 s each on 4 vCPUs (AMD EPYC, Intel Xeon).", "ωB97X-D3(BJ) relaxations of a neutral species, with its vibrations, and its single points in four functionals and with spin–orbit coupling, and its ions at that structure, its Hartree–Fock orbitals and its dipole in small fields, in PySCF, 3 runs (6 to 8 atoms): 567 to 3,016 s each on 8 vCPUs (AMD EPYC, Intel Xeon).", "CCSD(T) in a quadruple-zeta basis, in PySCF, 6 runs (8 atoms): 926 to 7,237 s each on 32 vCPUs (AMD EPYC, Intel Xeon).", "search over the ions' shapes, conformers and spins, with the learned potential OrbMol-v2, 3 runs (6 to 8 atoms): 32 to 39 s each on 4 vCPUs (AMD EPYC, Intel Xeon).", "ωB97X-D3(BJ) relaxations of a cation, with its vibrations, and its single points in four functionals and with spin–orbit coupling, in PySCF, 3 runs (6 to 8 atoms): 955 to 3,345 s each on 8 vCPUs (AMD EPYC, Intel Xeon).", "ωB97X-D3(BJ) relaxations of an anion, with its vibrations, and its single points in four functionals and with spin–orbit coupling, in PySCF, 3 runs (6 to 8 atoms): 1,132 to 2,852 s each on 8 vCPUs (AMD EPYC).", "CCSD(T) in a quadruple-zeta basis, in PySCF, 12 runs (6 to 7 atoms): 230 to 4,331 s each on 16 vCPUs (AMD EPYC, Intel Xeon).", "ωB97X-D3(BJ) relaxations of a neutral species, with its vibrations, and its single points in four functionals and with spin–orbit coupling, and its ions at that structure, its Hartree–Fock orbitals and its dipole in small fields, in PySCF, 2 runs (1 to 2 atoms): 20 to 21 s each on 4 vCPUs (AMD EPYC).", "CCSD(T) in a quadruple-zeta basis, in PySCF, 5 runs (1 to 2 atoms): 6 to 11 s each on 4 vCPUs (AMD EPYC).", "ωB97X-D3(BJ) relaxations of a cation, with its vibrations, and its single points in four functionals and with spin–orbit coupling, in PySCF, 2 runs (1 to 2 atoms): 14 to 26 s each on 4 vCPUs (AMD EPYC).", "ωB97X-D3(BJ) relaxations of an anion, with its vibrations, and its single points in four functionals and with spin–orbit coupling, in PySCF (1 atoms): 13 s on 4 vCPUs (AMD EPYC).", "ωB97X-D3(BJ) relaxations of an anion, in PySCF (2 atoms): 14 s on 4 vCPUs (AMD EPYC)."]}